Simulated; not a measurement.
{"formula": "Ba3P6O6N8", "space_group": "P-3", "property": "point defect", "of": {"defect": "Si on N's site", "site": ["N", "6g", 0.0229, 0.3283, 0.4019]}, "method": {"name": "r²SCAN supercell at one k-point, searched from several starting structures in PBEsol, relaxed in VASP, given its energies by single points in our DFT code, corrected for its size, and set against HSE06's band edges", "program": "VASP 6.6.1 for the supercells' structures, with our DFT code for their energies, our DFT code for the band edges and the permittivity, and pydefect 0.10.1 for the correction", "known_error": "Twenty-four acceptors' levels were 0.26 eV from measured ones on average, and mostly too deep; formation energies were 0.5 eV off for Schottky and Frenkel pairs, nearly all in halides, and a like calculation of neutral oxygen vacancies was 0.8 eV off. All those tests but the oxygen vacancies' had VASP's energies for the supercells, and not our DFT code's. The cells weren't relaxed again in our DFT code, which would usually change the energies only slightly. A capture's relaxation and emission peak are more sensitive to that."}, "notes": ["The remaining notes are on the crystal's structure and ground state.", "The gap in r²SCAN is typically 20 to 30% too narrow, by our tests."], "caution": "Some of these results are doubtful; see the notes after them.", "structure": {"cell": {"a": 7.419, "c": 6.333}, "sites": [["Ba", "1a", 0, 0, 0], ["Ba", "2d", "1/3", "2/3", 0.1146], ["P", "6g", 0.1763, 0.4002, 0.6027], ["O", "6g", 0.0772, 0.3679, 0.8211], ["N", "2d", "1/3", "2/3", 0.5724], ["N", "6g", 0.0229, 0.3283, 0.4019]], "relaxed_in": "r²SCAN", "starting_structure": "a measured one from the Crystallography Open Database"}, "values": {"host_band_gap_eV": 6.03, "stable_charges": null, "transition_levels": [{"charges": "+3/+2", "above_valence_band_eV": null, "below_conduction_band_eV": null}, {"charges": "+2/+1", "above_valence_band_eV": null, "below_conduction_band_eV": null}, {"charges": "+1/0", "above_valence_band_eV": 2.15, "below_conduction_band_eV": 3.88}, {"charges": "0/-1", "above_valence_band_eV": 3.09, "below_conduction_band_eV": 2.93}], "formation_energy_with_fermi_level_at_valence_band_top_eV": {"+3": null, "+2": 2.86, "+1": 4.13, "0": 6.28, "-1": 9.37}, "formation_energy_with_fermi_level_in_mid_gap_eV": 6.28, "growth_for_these_energies": {"chemical_potentials_from_elements_at_0_K_eV": {"Si": -1.67, "N": -0.99}, "in_equilibrium_with": ["solid Ba₃P₁₄ from the Materials Project", "solid BaP₁₀ from the Materials Project", "solid Si₃N₄ from the Materials Project", "solid Ba₃(PO₄)₂ from the Materials Project"]}, "unpaired_electrons": {"+3": null, "+2": 1, "+1": 0, "0": 1, "-1": 0}, "capture_of_a_carrier": {"charge_before": -1, "captures": "hole", "zero_phonon_line_eV": 3.09, "relaxation_energy_eV": 0.78, "mean_phonon_energy_meV": 82, "huang_rhys_factor": null, "classical_barrier_to_nonradiative_capture_eV": null, "emission_peak_if_radiative_eV": 2.31, "emission_width_at_300_K_eV": 0.62}}, "ground_state": {"method": "r²SCAN", "program": "our DFT code", "energy_above_hull_meV_per_atom": 0, "magnetic_order": "none"}, "notes_on_the_results": {"notes": ["Charges from +3 to −1 were calculated, in a supercell of 69 atoms whose images lie 9.8 Å apart. There, at one mean-value k-point, away from Γ, VASP relaxed 16 defect structures with PBEsol, and then, with r²SCAN, the best at each charge that the defect held. A relaxation stops, often at its first step in the second functional, once it is predicted to gain under 4 meV more in the first or 8 meV in the second, and that gain is counted. One that runs out of steps may have up to 50 meV left. The size correction (after Kumagai and Oba) uses a static permittivity of 9.9 to 11.0 by axis. Of two sites it is on the one that is lowest at a charge of −1, by 0.28 eV in PBEsol. Its other charges were started only there, and on another site its levels may differ.", "Aligned by the mean electrostatic potential, HSE06's valence-band top lies 0.64 eV below r²SCAN's, and its conduction-band bottom 0.28 eV above r²SCAN's, whose gap is 5.11 eV with the supercell's settings. Unless it is said below, a deep level stays put while those edges move, so its depth changes by that edge's shift.", "The formation energies and levels are from single points in our DFT code with r²SCAN, at the same k-point, on the structures that VASP relaxed: the perfect cell's and the defect's at charges of +3, +2, +1, 0 and −1. The elements' energies are our DFT code's too, as the chemical potentials are. The structures, the spins, the orbitals that decide which states count and the relaxation that follows a capture are VASP's. So are r²SCAN's own gap and band edges above, and the energy by which the perfect crystal traps a carrier, which therefore compares only roughly with the energies here.", "At a charge of −1, it has 2 P at 2.05 to 2.12 Å and 1 Ba at 2.98 Å, where N had 2 P at 1.60 Å, and lies 0.7 Å off the site. At a charge of 0, with one unpaired electron and 56% of the atoms' spin on one Si, it has 2 P at 2.10 to 2.16 Å and 1 Ba at 3.02 Å, where N had 2 P at 1.60 Å and 1 Ba at 3.02 Å, and lies 0.6 Å off the site. At a charge of +1, it has 1 O at 1.88 Å and 2 P at 2.15 to 2.23 Å, where N had 2 P at 1.60 Å, and lies 0.7 Å off the site. At a charge of +2, with one unpaired electron and 48% of the atoms' spin on one Si, it has 1 N at 1.84 Å and 2 P at 2.13 to 2.16 Å, where N had 2 P at 1.60 Å, and lies 0.6 Å off the site, and one N atom has moved 0.8 Å towards the defect's site. At a charge of +3, it has 2 N at 1.96 to 2.21 Å and 1 P at 2.13 Å, where N had 2 P at 1.60 Å (of which 1 P is now 2.44 Å away), and lies 0.4 Å off the site, and one P atom has moved 1.2 Å away from the defect's site.", "By these energies the crystal can't form from N₂ and O₂ at 1000 K and 1 bar (−1.03 eV for N and −1.10 eV for O), so the growth that needs the least of those gases is taken, whether or not it is the best.", "At a charge of −1 the defect can capture a hole from the valence-band top, which frees 3.09 eV. The atoms then move, by 2.1 amu^½ Å in mass-weighted distance, and give 0.78 eV to phonons, so the emission peaks at 2.31 eV. Of that relaxation, 0.36 eV is the correction for the cell's size, mostly for the ions' polarisation beyond it. The motion and its forces are only those within the cell. By the forces that set off that motion, the phonons' mean energy is 82 meV. That makes the band 0.60 eV wide at half its height in the cold, and 0.62 eV at 300 K. The classical barrier to capture and the Huang–Rhys factor are too sensitive to the small forces that were left on the initial structure to be given. Any error in HSE06's gap passes into these energies. Stiff modes rule the phonons' mean energy, so a Huang–Rhys factor made from it would be a lower bound. The hole is taken from its band's edge, though by this method it first traps itself in this crystal, by 0.23 eV, which would lower the zero-phonon line by as much. In our tests in GaN, this method's emission peaks were 0.15 to 0.9 eV too low.", "Where this defect's charge is +3, an atom has left its site, or a carrier lies some way off, so the defect has no clear centre. The size correction's point charge is then put at whichever of several places, among the defect's parts, makes the correction largest. One point charge describes so extended a defect only roughly, so that energy and its levels are less sure.", "The supercell's shape and volume were held, and the strain around this Si reaches its images, so the formation energies may be too high or too low.", "The size correction reaches 2.1 eV, so the energy at a charge of +3 is less sure. Only the nearest neighbours are listed, so longer bonds may be left out. HSE06 often makes so wide a gap too narrow, by a few tenths of an eV or, in the widest, by over 2 eV, so levels may lie further from one edge or both than is given, and one just inside the true gap may be missed. The edges' error also passes into the formation energies of charged states, and of those with a shallow or localised carrier.", "At one or more charges, the potentials at the distant atoms, on which the correction for the supercell's size is aligned, disagree among themselves. So that correction is unusually uncertain there, and the values that it's likeliest to spoil aren't given.", "With two or more holes, this defect may have a lower structure than the search found, since the atoms around it can then bond or move in more ways than were tried. So the values that this is likeliest to change aren't given, and the others are for the structures that were found."]}, "run_times": {"this_property": ["Our DFT code, r²SCAN single point (23 atoms, 36 k-points): 11 s on 4 vCPUs (AMD EPYC).", "Our DFT code, HSE06 single point with band energies (23 atoms, 18 k-points, bands at 2 k-points): 61 s on 16 vCPUs (AMD EPYC).", "Our DFT code, r²SCAN single point with band energies (23 atoms, 80 k-points, bands at 4 k-points): 15 s on 4 vCPUs (AMD EPYC).", "Our DFT code, r²SCAN DFPT Γ-point phonons, permittivity and Born charges with their ground state (23 atoms, 36 k-points, further k-points of its own for the field's response): 33 s on 16 vCPUs (AMD EPYC).", "pydefect, finite-size charge corrections, 18 runs: 2 to 3 s each on 4 vCPUs (AMD EPYC), summing to 47 s.", "Our DFT code, r²SCAN single point, 6 runs (69 atoms, 1 k-point): from 36 s to 83 s (spin-polarised) on 4 vCPUs (Intel Xeon), summing to 5.2 min.", "Its runs, timed or not, include those on the perfect crystal, and any on an element, but not those behind its hull of competing phases."]}}